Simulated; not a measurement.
{"material": "amorphous Si₆₈H₃₂ at 1.842 g/cm³", "nominal_atomic_percent": {"H": 32.0, "Si": 68.0}, "how_its_cells_were_made": "Learned potentials (NEPs) cooled 6 melts of about 131 atoms (starting temperature 2200 to 2400 K) at 4.8 to 21 K/ps, at the stated density. Of several coolings of each, the amorphous one of lowest energy was annealed by the learned potential PET-MAD. The amorphous ones were 6 from NEP89. VASP, in r²SCAN+rVV10 without spin, then relaxed each glass's atoms at 0 K. Springs hindered gas molecules from forming while it was hot. The density is an input. So fast a quench leaves far more dangling bonds than a real film has, and the composition may really crystallise or unmix.", "caution": "Some of these results are doubtful; see the notes after them.", "cell": "Number 1 of 6. One cell's values scatter about the glass's.", "atoms_in_the_cell": {"H": 42, "Si": 89}, "structure": {"method": "A learned potential's quench, last relaxed in r²SCAN+rVV10 by our DFT code.", "cubic_cell_side_angstrom": 13.184, "positions_angstrom": {"H": [[5.51, 10.16, 12.41], [6.3, 12.01, 5.48], [6.95, 10.32, 10.7], [5.26, 0.21, 3.88], [9.54, 12.01, 0.35], [2.09, 8.39, 8.11], [2.46, 5.81, 8.57], [3.47, 12.69, 10.29], [6.6, 5.36, 0.67], [6.09, 10.23, 2.48], [7.79, 5.8, 5.86], [4.05, 2.16, 9.93], [4.13, 5.56, 1.82], [5.17, 0.04, 11.66], [5.79, 3.61, 7.94], [6.7, 5.44, 7.97], [5.62, 12.02, 0.94], [3.16, 7.41, 4.55], [8.66, 2.11, 10.26], [0.52, 11.68, 6.08], [5.68, 10.16, 8.67], [6.72, 9.59, 5.65], [3.89, 4.58, 7.12], [2.4, 7.4, 11.29], [5.33, 3.09, 5.9], [6.75, 12.95, 9.29], [6.63, 1.21, 5.21], [5.73, 1.25, 7.41], [4.09, 10.93, 2.43], [1.06, 10.27, 4.73], [5.44, 5.51, 5.79], [3.86, 9.23, 10.9], [4.92, 7.89, 1.62], [2.25, 0.22, 7.53], [7.44, 12.63, 12.14], [12.39, 3.0, 5.58], [7.53, 13.13, 1.93], [2.54, 1.05, 5.47], [5.59, 7.23, 3.79], [0.4, 10.11, 12.83], [3.78, 6.63, 13.08], [9.6, 3.23, 7.75]], "Si": [[0.58, 1.67, 3.01], [7.98, 8.95, 6.14], [10.61, 6.55, 4.84], [9.02, 3.05, 0.1], [8.0, 12.28, 8.86], [0.27, 3.76, 10.11], [12.86, 6.05, 10.16], [0.77, 1.2, 0.73], [10.93, 6.03, 11.44], [10.36, 8.58, 8.77], [11.37, 5.65, 6.87], [11.52, 8.73, 4.65], [6.97, 7.32, 3.22], [12.26, 7.29, 8.26], [12.63, 3.11, 0.44], [8.25, 9.05, 0.24], [7.16, 2.08, 10.15], [0.95, 7.34, 11.6], [9.09, 10.66, 3.32], [9.91, 4.75, 8.57], [11.29, 6.26, 0.55], [3.53, 4.19, 1.84], [9.85, 10.17, 5.5], [9.63, 4.87, 1.51], [2.61, 1.68, 4.12], [0.48, 6.61, 0.59], [12.01, 13.13, 0.3], [11.66, 0.34, 11.14], [1.09, 3.18, 7.99], [1.71, 8.17, 1.83], [1.54, 4.51, 0.47], [8.13, 8.27, 8.31], [0.91, 0.8, 7.82], [9.79, 7.97, 10.93], [12.78, 3.83, 2.93], [8.4, 12.84, 3.11], [7.69, 5.52, 11.04], [10.15, 1.18, 3.33], [5.35, 2.64, 1.88], [13.07, 4.19, 6.22], [11.7, 2.78, 11.31], [1.73, 7.41, 4.13], [6.53, 0.59, 11.83], [5.26, 4.27, 4.99], [7.42, 5.51, 1.9], [11.1, 9.77, 2.59], [7.06, 10.12, 9.22], [7.51, 7.78, 11.58], [7.34, 9.45, 2.36], [2.07, 3.5, 11.61], [1.11, 10.43, 1.13], [10.65, 1.72, 1.12], [6.13, 3.85, 11.31], [2.37, 13.0, 11.27], [4.11, 9.66, 12.31], [7.85, 5.97, 8.75], [10.75, 11.88, 6.84], [12.26, 0.12, 3.85], [0.08, 10.61, 9.32], [3.09, 3.95, 4.11], [10.6, 4.55, 3.6], [2.76, 11.44, 13.0], [12.43, 11.59, 2.06], [6.88, 3.73, 3.37], [4.23, 12.09, 1.48], [9.01, 3.0, 4.42], [7.31, 13.06, 5.15], [8.87, 0.06, 6.92], [10.97, 10.8, 8.92], [13.15, 9.43, 11.36], [6.67, 2.49, 13.17], [1.08, 5.11, 4.35], [10.45, 8.37, 0.91], [9.35, 11.0, 12.43], [4.34, 0.77, 2.84], [0.74, 8.9, 7.73], [9.7, 4.06, 11.15], [3.06, 4.46, 8.33], [12.76, 12.83, 6.13], [9.77, 12.17, 10.42], [0.44, 12.89, 9.9], [3.78, 7.91, 0.65], [6.59, 2.36, 7.92], [4.01, 3.62, 10.31], [0.55, 9.02, 5.37], [8.63, 2.41, 6.73], [2.76, 1.56, 12.73], [8.33, 6.94, 5.05], [11.02, 9.46, 12.2]]}}, "density": {"method": "It's an input.", "g_per_cm3": 1.84}, "pressure": {"method": "The static pressure at that density, in r²SCAN+rVV10 by our DFT code.", "known_error": "It was within 1.5 GPa of VASP's in 19 films. It depends on the quench, and isn't a prediction of a deposited film's stress.", "gpa": 0.6}, "thermal_conductivity": {"method": "Calculated by the harmonic theory of Allen and Feldman, in r²SCAN+rVV10 without spin, by our plane-wave PAW DFT code. That relaxed the cell's atoms again at its volume, to 0.003 eV/Å, and found its force constants by perturbation theory, at 500 eV and the k-point (¼, ¼, ¼). They were interpolated to 4×4×4 wavevectors. The long-ranged forces of the Born charges are left out in this cell, where the filled and empty levels at that k-point, which may be a defect's, lie within 0.5 eV, and the levels there are smeared by 0.05 eV. A mode's diffusivity sums its couplings to the others by the heat flux, and we gave that sum's delta function a Gaussian's standard deviation of 1.1 meV, which is four spacings of the lower half of the modes. The modes have Bose–Einstein statistics, and the structure is frozen at every temperature. Anharmonicity, the long free paths of sound waves, any electrons' heat and a film's interfaces are left out.", "known_error": "It failed its check, and can read far too low. For 17 films of silicon nitride, silicon and carbon at room temperature, it gave a median 0.7 of the measured value, and 0.4 to 1.0 for eight in ten. It told them apart no better than one constant does. Hydrogenated silicon came out at a third of the measured value, and a bulk diamond-like carbon at under a tenth. Three carbon films read 0.8 to 1.5 at room temperature, and 0.4 to 0.9 at 100 K.", "cautions": ["Some of these results are doubtful; see the notes after them."], "at_300_k_w_per_m_k": 0.462, "along_x_y_and_z_at_300_k_w_per_m_k": [0.352, 0.526, 0.507], "by_temperature_w_per_m_k": {"100 K": 0.292, "150 K": 0.369, "200 K": 0.415, "250 K": 0.443, "300 K": 0.462, "400 K": 0.483, "500 K": 0.494, "600 K": 0.5}, "notes_on_the_results": {"cautions": ["In this cell, halving or doubling the Gaussian changes the value at 100 K by 11%."]}}, "notes_on_the_results": {"caution": ["Some or all of this glass's cells have partly unmixed, into domains about as wide as a cell. So the values can depend on the cell's size, and needn't be a uniform glass's."]}, "run_times": ["r²SCAN+rVV10 relaxation, perturbation theory and Allen–Feldman sums in our DFT code (131 atoms): 2,255 s on 16 vCPUs (AMD EPYC)."]}